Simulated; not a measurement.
{"formula": "CdMn3Br8", "space_group": "R-3m", "property": "orbital make-up of the electronic states", "method": {"name": "r²SCAN+U+rVV10 (U = 1.7 eV on Mn), with Löwdin's projections of the states", "program": "our DFT code", "known_error": "In our tests on eleven compounds of Cr to Ni, VASP's U, which acts on other orbitals than our DFT code's, gave the d states 1 to 9 points more of the valence edge, in one made the lowest empty state another band's, and moved the d states' centre up by up to 0.4 eV and the anion's p down by up to 0.6 in the five where those were compared, while another choice of orbitals often changes a share by 10 to 60% of itself."}, "notes": ["Our DFT code projects the states on free atoms' orbitals, made orthogonal by Löwdin's method, and our own script averages over energy, so counts and shares are approximate.", "A shell's centre is the mean energy of the middle 80% of its filled states, over all its element's atoms, and its marks are the means around their 10% and 90% points. Its count includes its share of the bonds, so a formally empty shell has one too.", "In our tests against measurement (in arXiv:1505.05245 and arXiv:2007.11150), r²SCAN put the d states of Zn and Cd 1.6 to 3.2 eV too high.", "Energies are from the valence-band top, and states are counted down to −12 eV, or −17 for Cd 4d and Br 4p. A shell may have gaps between its marks, so its centre is a mean and needn't be a level. Weight in a distant band can pull a mark far out, and the centre too.", "The U lowers the filled states of the shell that it acts on and raises the empty ones, so these figures depend on its size.", "The shares of the highest filled and the lowest empty state are means over any states that are degenerate with them. Those within 0.3 eV can differ, since a flatter band nearby can outweigh that state.", "These states are calculated without spin–orbit coupling, which would split Br 4p.", "The remaining notes are on the crystal's structure and ground state.", "In our tests on five chlorides and bromides, the gap in r²SCAN with a U was up to 1.5 eV too narrow.", "r²SCAN+U+rVV10 can choose the wrong magnetic order, or give one to a crystal that really has none."], "caution": "Some of these results are doubtful; see the notes after them.", "values": {"filled_shells": {"Cd 4d": {"electrons_per_atom": 10.0, "centre_eV": -7.54, "lower_mark_eV": -7.6, "upper_mark_eV": -7.4}, "Mn 3d": {"electrons_per_atom": 5.2, "centre_eV": -3.23, "lower_mark_eV": -4.1, "upper_mark_eV": -1.1}, "Br 4p": {"electrons_per_atom": 5.6, "centre_eV": -2.12, "lower_mark_eV": -3.9, "upper_mark_eV": -0.6}}, "shares_within_0.3_eV_of_the_valence_band_top_percent": {"Br 4p": 77, "Mn 3d": 22, "the rest": 1}, "shares_within_0.3_eV_of_the_conduction_band_bottom_percent": {"Mn 3d": 23, "Br 4p": 15, "the rest": 62}, "shares_of_the_highest_filled_state_percent": {"Br 4p": 78, "Mn 3d": 22}, "shares_of_the_lowest_empty_state_percent": {"Br 4p": 16, "Mn 3d": 14, "the rest": 70}}, "structure": {"cell": {"a": 7.788, "c": 18.819}, "sites": [["Cd", "3a", 0, 0, 0], ["Mn", "9e", 0.5, 0, 0], ["Br", "6c", 0, 0, 0.253], ["Br", "18h", 0.1628, 0.8372, 0.5851]], "relaxed_in": "r²SCAN+U+rVV10 (U = 1.7 eV on Mn)", "starting_structure": "a calculated one from the Alexandria database"}, "ground_state": {"method": "r²SCAN+U+rVV10", "program": "our DFT code", "energy_above_hull_meV_per_atom": 3, "magnetic_order": "antiferromagnetic"}, "notes_on_the_results": {"notes": ["The rest of the states lies in shells that aren't named, such as most elements' outer s, or in no orbital, as between the atoms. At the conduction-band bottom it is so large that the named shells are a poor description. Most metals' empty p shells aren't projected on, so their neighbours' counts and shares take in part of that weight."]}, "run_times": {"this_property": ["Our DFT code, r²SCAN+U+rVV10 single point with density of states (24 atoms, 4×4×4 k-mesh, 9×9×9 k-mesh for the density of states, spin-polarised): 93 s on 16 vCPUs (AMD EPYC)."]}}